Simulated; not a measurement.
{"property": "migration barrier of a dopant or an impurity", "host": "LaAlO3", "host_structure": "rhombohedral", "guest": "S", "defect": "interstitial S", "charge": 2, "unpaired_electrons": 0, "choice_of_charge": "A rough first look in r²SCAN tried the charges +2, 0 and −2. This one was taken as the lowest of those over part of the gap. It needn't be the stable one at a given Fermi level.", "definition": "The highest point of the lowest path that was found on which the guest can travel without end in at least one direction, counted from the defect's lowest form (a form is a relaxed local minimum), at a fixed charge and spin. As for diffusion in equilibrium, the path needn't pass through that form, though a guest that starts there has to get out of it first. The guest may take a host atom's site while that atom stays beside it (within 3.3 Å for the lowest form, unless the path has a lower one, and about 4.7 Å on the way, or 0.3 Å more in the larger cell). It leaves out the energy to form the defect, and any trapping at others.", "method": "Plane-wave PAW DFT in our DFT code, on the host's r²SCAN lattice, with the supercell fixed and all atoms free. Forms were relaxed from many starts and joined by climbing-image elastic bands, in r²SCAN at 420 eV, in 80 sites with one mean-value k-point. The search then went on from its low forms and hops in 270 sites with the Γ point. In all it took 115 relaxations and 155 bands in r²SCAN. r²SCAN's barrier is from single points on the deciding structures, at 520 eV with one mean-value k-point. HSE06's adds to each of those the change from r²SCAN to HSE06 in the 80-site cell, where both relaxed the forms and the bands. HSE06 had no search of its own. The barrier has no spin polarisation. Single points at 420 eV, with the searches' k-points, then tested the lowest form and the highest saddle against r²SCAN's triplet and, if that lay under 2.5 eV above, against a start with opposite spins. Warnings about magnetism can come from those. A charged cell has a uniform background, and no correction, which would nearly cancel in a barrier. There is no zero-point, thermal, spin–orbit or added dispersion term.", "known_errors": "Against measured barriers of interstitials, r²SCAN missed 13 in covalent semiconductors, mostly silicon, by 0.11 eV on average (at worst 0.75 too low); 5 of H, Li and He in TiO₂, SnO₂ and In₂O₃ by 0.42 eV on average (at worst 1.15 too low); and 10 loosely measured ones, most in nitrides, by 0.43 eV on average (at worst 1.15 too low). HSE06 did about as well. None was of a halogen or in HfO₂, ZrO₂ or Al₂O₃, and a measured barrier can include trapping or be along a harder direction. The search can miss a lower form or path. A second one, with other random starts and twice the effort, moved 3 of 97 barriers by over 0.1 eV. VASP, on the same structures, came within 0.02 eV of 18 r²SCAN barriers of closed-shell defects in hosts with a gap, on average, and 0.11 at worst.", "migration_barrier_eV": {"r2SCAN": 1.75, "HSE06": 1.82}, "r2SCAN_barrier_is_for_travel": "along [1 2 -1]", "directions": {"about": "These are r²SCAN's as relaxed, and those by extent count from form A. Directions and planes are in the conventional cell, and stand for their equivalents, which together may span more dimensions than one path does. All but the lowest had a lighter search, and so are upper bounds.", "r2SCAN_barriers_by_extent_of_travel_eV": {"along [1 2 -1]": 1.74, "in all three dimensions": 1.79}}, "path": {"about": "Structures and energies here are r²SCAN's as relaxed, before the final single points, and energies count from form A. A letter stands for all of a form's copies by symmetry, and a hop may be taken either way. Up to five of the lowest forms are listed, with those on the path. Other atoms than those named may lie well off their sites.", "forms": {"A": {"r2SCAN_energy_eV": 0.0, "is": "S between the sites. Nearest to the guest are 2 O at 1.72 Å and 2 O at 2.09 to 2.12 Å."}, "B": {"r2SCAN_energy_eV": 1.09, "is": "S 0.9 Å from a site of O. Nearest to the guest are 2 O at 1.56 to 1.64 Å and 1 Al at 2.07 Å."}, "C": {"r2SCAN_energy_eV": 1.1, "is": "S 0.9 Å from a site of O. Nearest to the guest are 2 O at 1.56 to 1.64 Å and 1 Al at 2.07 Å."}, "D": {"r2SCAN_energy_eV": 1.12, "is": "S 0.9 Å from a site of O. Nearest to the guest are 2 O at 1.55 to 1.64 Å and 1 Al at 2.07 Å."}, "E": {"r2SCAN_energy_eV": 1.13, "is": "S between the sites. Nearest to the guest are 2 O at 1.64 to 1.65 Å, 1 O at 1.93 Å and 1 Al at 2.06 Å."}}, "hops": [{"hop": 1, "between": ["A", "B"], "largest_moves": "S by 1.4 Å", "r2SCAN_energies_along_it_eV": [0.0, 0.07, 0.65, 1.74, 1.21, 1.09], "is_the_highest": true}, {"hop": 2, "between": ["B", "C"], "largest_moves": "O by 0.9 Å, O by 0.9 Å and O by 0.9 Å", "r2SCAN_energies_along_it_eV": [1.09, 1.14, 1.28, 1.43, 1.16, 1.12, 1.11, 1.1]}, {"hop": 3, "between": ["C", "A"], "largest_moves": "S by 1.5 Å", "r2SCAN_energies_along_it_eV": [1.1, 1.11, 1.16, 1.73, 0.15, 0.0]}], "a_sequence_of_hops_that_repeats": [1, 2, 3], "at_the_highest_saddle": "Nearest to the guest are 2 O at 1.68 to 1.76 Å and 1 O at 2.07 Å."}, "r2SCAN_as_relaxed_by_sites_in_the_supercell_eV": {"80": 1.76, "270": 1.75, "80, for the larger cell's form and saddle": 1.76}, "structures": {"about": "The cells are the host's r²SCAN ones. The atoms are those within 4.5 Å of the guest, in Å from it, as r²SCAN relaxed them. The saddle needn't lie beside the lowest form.", "space_group": "R-3c (167)", "conventional_cell_ang": [[5.368, 0.0, 0.0], [-2.684, 4.649, 0.0], [0.0, 0.0, 13.11]], "supercell_ang": [[-8.052, -4.649, 13.11], [-8.052, 4.649, -13.11], [0.0, -9.297, -13.11]], "lowest_form": ["S 0.00 0.00 0.00", "O -1.31 -0.70 0.86", "O 0.17 1.37 1.03", "O -0.05 -1.59 -1.35", "O 1.60 0.72 -1.19", "La -1.68 0.98 -1.63", "La 1.90 -1.10 1.28", "Al -1.33 0.78 2.17", "Al -1.27 -2.46 -0.18", "Al 1.49 2.34 -0.18", "Al 1.44 -0.83 -2.34", "O 0.20 -2.99 0.96", "O -0.02 2.90 -1.24", "O 0.00 -0.22 3.16", "O -2.51 1.67 0.95", "O 2.70 -1.76 -1.20", "O 0.15 0.13 -3.43", "O -2.71 -1.73 -1.23", "O 2.88 1.64 0.97", "O -1.11 2.25 3.20", "O -2.70 0.00 3.05", "O 1.29 3.81 0.92", "O -2.48 -3.15 1.04", "La -1.24 -2.40 3.17", "La -1.27 3.86 0.94", "La 1.48 2.29 3.19", "La -4.01 -0.82 0.93", "O 2.76 0.04 3.17", "O -3.98 0.69 -1.19", "O -1.17 -3.99 -1.17", "O -2.59 -0.15 -3.48", "O 2.69 3.16 -1.29", "O 4.19 -0.79 0.91", "O 1.58 -2.45 3.25", "La 1.44 -3.93 -1.24", "La 1.43 2.28 -3.43", "O -2.74 3.15 -1.33", "La -1.27 -2.37 -3.46", "O 1.32 -2.32 -3.48", "La 4.15 0.71 -1.24", "O 2.86 -0.12 -3.35", "O -1.40 2.36 -3.56"], "highest_saddle": ["S 0.00 0.00 0.00", "O -1.20 1.13 -0.34", "O 0.63 -1.59 -0.42", "O 0.24 0.15 -2.05", "Al -1.17 -0.99 -1.67", "La 2.28 1.09 -0.36", "O 0.35 1.58 2.01", "La -1.02 -0.84 2.27", "O 1.95 -0.66 1.85", "O -2.16 -1.71 -0.38", "Al -0.87 2.53 0.91", "Al 1.88 -2.27 0.88", "O 0.60 3.04 -0.25", "O -2.40 -0.12 -2.52", "O 0.42 -2.88 1.98", "O -2.30 1.82 1.97", "O -0.70 -2.30 -2.65", "Al 1.80 0.84 2.98", "La -0.87 2.47 -2.45", "O 3.30 -1.60 -0.26", "La -3.67 0.85 -0.25", "La 1.88 -2.28 -2.48", "O 3.12 0.00 -2.42", "O -3.43 -0.66 1.86", "La -0.85 -3.88 -0.24", "O 1.99 2.42 -2.50", "O -2.13 3.39 -0.22", "O 3.13 1.79 1.92", "O 0.54 -0.11 4.12", "Al 1.92 0.88 -3.59", "O 1.72 -3.83 -0.20", "Al -3.57 -2.27 0.81", "O -2.27 -3.10 1.96"]}, "warnings_in_any_run_including_those_set_aside": {"cutoff_below_recommended": "The cutoff of 420 eV is below the recommended 500 eV.", "neb_end_point": "The last end point is at least 1.103 eV higher than another geometry on the same side of the energy maximum, so the barrier from this end point is underestimated.", "barrier_in_doubt": "The path is highest at an end point, so it has no barrier, to the accuracy of force_tolerance.", "lost_moment": "An atom or the cell lost its initial magnetic moment."}, "run_times": ["a first look at one charge, with several r²SCAN relaxations side by side, in our DFT code (81 atoms): 396 s on 16 vCPUs (AMD EPYC).", "a stretch of the search, which is many r²SCAN relaxations and elastic bands, in our DFT code, 5 runs (81 to 271 atoms): 5,690 to 6,880 s each on 16 vCPUs (AMD EPYC).", "r²SCAN single point, in our DFT code, 2 runs (81 atoms): 20 to 21 s each on 16 vCPUs (AMD EPYC).", "r²SCAN single point, at the higher cutoff and on the finer mesh, in our DFT code, 5 runs (271 atoms): 100 to 140 s each on 16 vCPUs (AMD EPYC).", "relaxations in r²SCAN and then in HSE06, in our DFT code (81 atoms): 107 s on 16 vCPUs (AMD EPYC).", "elastic bands in r²SCAN and then in HSE06, with their ends' relaxations, in our DFT code, 4 runs (81 atoms): 396 to 503 s each on 16 vCPUs (AMD EPYC).", "HSE06 single point, in our DFT code (81 atoms): 52 s on 16 vCPUs (AMD EPYC).", "r²SCAN single points that test a closed shell against spin-polarised states, in our DFT code (271 atoms): 302 s on 16 vCPUs (AMD EPYC).", "r²SCAN and HSE06 single points that test a closed shell against spin-polarised states, in our DFT code, 2 runs (81 atoms): 147 to 214 s each on 16 vCPUs (AMD EPYC)."]}